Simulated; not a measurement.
{"formula": "LaRh2GaSi", "space_group": "I4mm", "property": "Bader charges", "method": {"name": "r²SCAN, with Bader's analysis of the density", "program": "our DFT code", "known_error": "In our tests on over 100 crystals, our DFT code's and VASP's mean charges of an element differed by 0.01 e in the median, and by about 0.3 e at most, in perchlorates, where our DFT code's match a calculation with all the electrons."}, "notes": ["A Bader charge is not an oxidation state: in a salt it's usually smaller, and in an alloy it also counts how the atoms share the space.", "Our own script averages the atoms' charges, and gives any maximum of the density on a bond between two like atoms of a non-metal or metalloid to those atoms.", "Electrons between the atoms, as in an electride, count as an atom's unless the density has a maximum there."], "caution": "The crystal's structure or ground state is in some doubt; see the notes after the results.", "structure": {"cell": {"a": 4.197, "c": 10.369}, "sites": [["La", "2a", 0, 0, 0], ["Rh", "4b", 0, 0.5, 0.2416], ["Ga", "2a", 0, 0, 0.3718], ["Si", "2a", 0, 0, 0.6354]], "relaxed_in": "r²SCAN", "starting_structure": "a calculated one from the Open Quantum Materials Database"}, "values": {"mean_charges_e": {"La": 1.59, "Rh": -0.94, "Ga": 0.02, "Si": 0.28}, "mean_basin_volumes_Å3": {"La": 21.0, "Rh": 19.7, "Ga": 16.0, "Si": 14.9}}, "ground_state": {"method": "r²SCAN", "program": "our DFT code", "energy_above_hull_meV_per_atom": 0, "magnetic_order": "none"}, "notes_on_the_results": {"notes": ["The remaining notes are on the crystal's structure and ground state.", "Learned potentials relaxed some other structures of this formula and put them higher, and DFT didn't calculate them, so one may still be lower."]}, "run_times": {"this_property": ["Our DFT code, r²SCAN single point with Bader charges (5 atoms, 972 k-points): 21 s on 4 vCPUs (Intel Xeon)."]}}